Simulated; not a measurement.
{"formula": "Rb4Ge(P2S6)2", "space_group": "C2/c", "property": "an insulator's quasiparticle gap, with spin–orbit coupling", "method": {"name": "G₀W₀ with spin–orbit coupling, starting from the crystal as relaxed in r²SCAN+rVV10", "program": "dft", "run_in": "G₀W₀ with spin–orbit coupling", "as_run": ["G₀W₀ from r²SCAN, by the DFT code, on the structure that r²SCAN+rVV10 relaxed in the DFT code, with the screening's full dependence on frequency and without phonons. Each band edge is then moved as spin–orbit coupling moves it in r²SCAN."], "by_quantity": ["band gap, least direct gap: G₀W₀ from r²SCAN, plus r²SCAN's shift by spin–orbit coupling"], "in_general": "One step of many-body perturbation theory corrects the band edges, usually r²SCAN's. With elements beyond Ni, each then moves as spin–orbit coupling moves it in r²SCAN. Excitons and phonons are left out. On 23 heavy-atom crystals it missed measured gaps by 0.2 eV on average and 0.9 at worst, mostly too wide. Beyond those, CsF's was 0.8 too narrow. Copper's filled d levels make gaps about 1 eV too narrow, probably partly because our basis is incomplete. The DFT code calculates the quasiparticle levels, and r²SCAN's with and without the coupling. Our own scripts extrapolate the first in plane waves and k-points, interpolate them onto the crystal's denser bands, and add the coupling's effect.", "caveats": ["No parameter was fitted to measurement, but r²SCAN is G₀W₀'s usual start here because it came nearest to measured gaps in tests, which may have included this crystal."]}, "notes": ["G₀W₀ from r²SCAN, by the DFT code, on the structure that r²SCAN+rVV10 relaxed in the DFT code, with the screening's full dependence on frequency and without phonons. Each band edge is then moved as spin–orbit coupling moves it in r²SCAN."], "caution": "Some of these results are doubtful; see the notes after them.", "values": {"band_gap_by_G₀W₀_plus_r²SCAN's_shift_by_spin–orbit_coupling_in_eV": 4.01, "least_direct_gap_by_G₀W₀_plus_r²SCAN's_shift_by_spin–orbit_coupling_in_eV": 4.03, "excess_of_the_least_direct_gap_over_the_band_gap_by_G₀W₀_plus_r²SCAN's_shift_by_spin–orbit_coupling_in_eV": 0.03}, "structure": {"cell": {"a": 12.175, "b": 7.989, "c": 23.532, "beta": 100.16}, "sites": [["Rb", "8f", 0.0913, 0.0756, 0.1874], ["Rb", "8f", 0.1873, 0.4783, 0.5479], ["Ge", "4e", 0, 0.5268, 0.25], ["P", "8f", 0.0913, 0.2959, 0.8726], ["P", "8f", 0.1483, 0.4357, 0.3843], ["S", "8f", 0.0442, 0.2997, 0.4204], ["S", "8f", 0.0693, 0.3414, 0.6809], ["S", "8f", 0.0705, 0.2141, 0.9484], ["S", "8f", 0.1425, 0.3686, 0.2936], ["S", "8f", 0.1843, 0.1656, 0.8267], ["S", "8f", 0.1938, 0.0624, 0.5779]], "relaxed_in": "r²SCAN+rVV10", "starting_structure": "a measured one from the Crystallography Open Database"}, "notes_on_the_results": {"notes": ["Band gap in G₀W₀, with spin–orbit coupling: 4.01 eV, indirect, from the zone-boundary point k = (0.5, 0.5, −0.5) to Γ. The least direct gap is 4.03 eV, at Γ. Other k-points, in another valley or along a flat band, lie so near an edge in energy that whether the gap is direct is too close to tell. Taken at face value, the valence band is about as high at a point near k = (0.48, 0, −0.48) as at the zone-boundary point k = (0.5, 0.5, −0.5). Here k is in the reciprocal axes of the conventional cell. Without the coupling the band gap is 4.01 eV. The steps and the error that follow are of that gap.", "In r²SCAN without rVV10, G₀W₀'s two edge states lie 2.50 eV apart. With bare exact exchange in place of r²SCAN's exchange and correlation they would lie 9.5 eV apart, so screening takes back 5.5 eV. The quasiparticles' weights Z are 0.77 at the top and 0.79 at the bottom.", "Convergence: 9 k-points, with the screening and the empty bands cut off at 100 eV, give an unconverged 4.03 eV. Extrapolating the mesh, from 3 and 9 points, changes that by 0.00 eV. Extrapolating the basis, by runs with harder PAW files and cutoffs of up to 260 eV on a coarser mesh, and by a remainder that is fitted to higher cutoffs in small cells, changes it by −0.02 eV. An edge lies between the mesh's points, where the correction is interpolated. The numerical error is about ±0.06 eV, mostly from the basis."], "on_the_method": {"caveats": ["An edge lies between the mesh's points, where the correction is interpolated. The numerical error is about ±0.06 eV, mostly from the basis."], "uncertainty_of_the_calculation": {"band gap": "0.06 eV"}}}, "run_times": {"this_calculation": ["G₀W₀@r²SCAN quasiparticle energies with their ground state, 3 runs (42 atoms): from 52 s (2 k-points, 2,700 bands, 100 eV screening cutoff) to 2.2 min (3 k-points, 2,700 bands, 100 eV screening cutoff) on 16 vCPUs (AMD EPYC), summing to 4.7 min.", "G₀W₀@r²SCAN quasiparticle energies with their ground state, 3 runs (42 atoms): from 83 s (9 k-points, 2,700 bands, 100 eV screening cutoff) to 19 min (2 k-points, 10,866 bands, 260 eV screening cutoff) on 60 vCPUs (AMD EPYC), summing to 25 min.", "r²SCAN+rVV10 single point with band energies, 2 runs (42 atoms, 12 k-points): 11 s (bands at 3 k-points) and 19 s (bands at 4 k-points) on 16 vCPUs (AMD EPYC).", "r²SCAN single point, 2 runs (42 atoms): 6 s (12 k-points) and 11 s (36 k-points) on 16 vCPUs (AMD EPYC).", "r²SCAN single point with band energies, 3 runs (42 atoms, 12 k-points): from 10 s (bands at 3 k-points) to 19 s (bands at 37 k-points) on 16 vCPUs (AMD EPYC), summing to 45 s.", "r²SCAN+SOC single point with band energies (42 atoms, 12 k-points, with a search for the band edges over many further k-points): 45 s on 16 vCPUs (AMD EPYC).", "Together these used 27 vCPU-hours."]}}